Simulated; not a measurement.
{"formula": "YAl", "space_group": "Cmcm", "property": "barrier to an atom's migration", "of": {"atom": "Al", "mechanism": "interstitial", "path": "the easiest"}, "method": {"name": "r²SCAN in a supercell, on paths from nudged elastic bands in the learned potential PET-OMat", "program": "The DFT code, with UPET 0.3.1 and ASE 3.30 for the paths", "known_error": ""}, "notes": ["The barrier is the least energy, above the lowest form of one isolated interstitial, at which the hops that were found join into an endless path. The energy to make the interstitial, its binding to other defects, and zero-point motion are left out.", "The supercell has 48 atoms and repeats every 11.2 Å, with the crystal's lattice held. The interstitial is neutral, since the crystal is a metal.", "The potential's own figures, the hops' lengths and the size corrections come from structures that the learned potential PET-OMat relaxed and DFT didn't. The potential was trained on PBE.", "Each energy has its own size correction, for the strain between the defect and its periodic copies, which the potential finds in a cell of 288 atoms.", "PET-OMat takes no spins as input, and learned mostly from parallel ones.", "The search follows a limited number of forms and hops, and can miss a lower path.", "Fixed settings of the search for hops, unless a run says otherwise: BFGS relaxes the defect's forms to 0.015 eV/Å or for 150 steps, whichever comes first. Each hop is first relaxed halfway along, in up to 5 of the roomiest ways past the atoms in between. Only hops that may bear on a barrier, and a few more, get a band, by one of those ways. Another way gets one only if its middle lies below that band's top, so a lower way can be missed. A band starts with 5 to 9 images between its ends, and has springs of 1 eV/Å² and the improved tangent. FIRE moves it to 0.3 eV/Å or for 25 steps, and then, with its top image climbing and looser limits for the others, to 0.04 eV/Å or for 80 steps. A band that passes a resting place is split there. A top image that hasn't settled is then moved on its own, by BFGS. A hop is given up if its ends relax to other places, if over 0.12 eV/Å is left on its top image, or if an atom jumps over 2.2 Å between images. In a larger cell BFGS relaxes each form and saddle to 0.01 eV/Å or for 110 steps, with a saddle kept from moving along its unstable mode, or along its band if none is found. It counts as lost there if its fastest atom's distance to one of its 4 nearest neighbours changes by over 0.3 Å. Any band still running 120 minutes into the search is stopped, and so is any relaxation at 180 minutes.", "Fixed settings of the denser bands in PET-OMat: up to 12 hops that still have no saddle, and may decide the easiest path or the barrier that was asked for, get such bands from two starts, and keep the lower. Those have 7 to 35 images between their ends, whatever number the run has set, and springs of 5 eV/Å². FIRE moves them whole for up to 250 steps, and only then do their top images climb, by BFGS. They are given up 220 minutes into the search, and in this potential the search's other two limits on time are 180 minutes longer than usual.", "Fixed settings of DFT's correction of a hop: it takes up to 10 quasi-Newton steps, which start from the potential's force constants and move no atom over 0.2 Å. They end once the next is predicted to change the energy by under 0.02 eV, or 0.06 after the last that is allowed, and that change is added. A saddle whose first forces reach 0.15 eV/Å (rms) is also tested by a step off it, if any step is left."], "caution": "The crystal's structure or ground state is in some doubt; see the notes after the results.", "structure": {"cell": {"a": 4.372, "b": 11.16, "c": 4.193}, "sites": [["Y", "4c", 0, 0.1407, 0.25], ["Al", "4c", 0, 0.4286, 0.25]], "relaxed_in": "r²SCAN", "starting_structure": "a calculated one from the Materials Project"}, "values": {"barrier_eV": 0.89, "path_crosses_the_crystal": "along a", "hops_calculated_in_DFT": [{"between": "two like interstitial sites", "atoms_move_by_Å": [2.91, 2.91], "saddle_above_the_lowest_form_eV": 0.89}], "neighbours_of_the_atom_that_moves_farthest": {"at_the_limiting_saddle": "2 Al at 2.45 to 2.60 Å and 4 Y at 2.75 to 3.19 Å", "nearest_other_atom_there": "Al at 3.22 Å"}, "size_correction_in_the_barrier_eV": 0.08, "by_the_learned_potential_alone": {"barrier_eV": 0.93, "energies_along_the_limiting_hop_without_size_correction_eV": [0.0, 0.14, 0.57, 0.85, 0.75, 0.84, 0.68, 0.25, 0.0], "limiting_hop_bows_by_Å": 1.0}}, "ground_state": {"method": "r²SCAN", "program": "dft", "energy_above_hull_meV_per_atom": 9, "magnetic_order": "ferromagnetic"}, "notes_on_the_results": {"notes": ["As the potential relaxes it, without DFT, the interstitial is at (0.00, 0.24, 0.75), with 4 Al at 2.75 to 2.81 Å and 4 Y at 2.77 to 2.80 Å.", "For the interstitial, DFT's energy is that of a structure which the potential relaxed and DFT didn't, since DFT's forces on it were already small.", "In the potential, and before any correction for the cell's size, the limiting hop has a resting place on the way, 0.09 eV below the saddle.", "The supercell's net moment is 7.7 μB with the interstitial at rest, and 7.3 at the saddle. Each was started from one pattern of spins, and other states of the spins or orbitals, which weren't searched, could shift the barrier.", "On the potential's interstitial and saddle, r²SCAN found forces of 0.06 eV/Å (rms). Relaxing the saddle in r²SCAN moved atoms by up to 0.09 Å. That took 1 step for the saddle.", "Of 17 candidate hops, the potential has a finished band for 15. The search dropped 2 of the 17 beforehand, for lying over about 5 eV halfway or for sliding to another resting place. With no correction for the cell's size, it has the limiting hop's top at 0.85 eV. The lowest hops that this calculation left to the potential are one of 5.82 Å along ⟨011⟩, with its top at 1.35 eV; one in which 2 atoms move, but not in step, by 5.56 and 2.94 Å, at 1.40 eV by a path that bows 2.2 Å; one in which 2 atoms move together, by 4.64 and 2.94 Å, at 1.40 eV by a path that bows 2.6 Å.", "By the potential alone, on structures that it relaxed and with its size corrections, joining hops into one network in the ac plane takes 0.40 eV more than its own easiest path. The search tries no hop longer than 6.3 Å, and that network's highest hop is nearly that long, so it may have missed a lower path.", "Joining hops into one network in all three directions takes 1.59 eV, by a calculation that rests partly on structures which only the potential relaxed.", "In the supercell the potential has 0.85 eV for the saddle that limits its own easiest path, and on the same structures, with no atom moved, a second potential, MACE-MPA-0, has 0.82 eV.", "The remaining notes are on the crystal's structure and ground state.", "The crystal lies 9 meV per atom above another structure of this formula, one built by analogy with a form of TbAl, in space group Pbcm.", "DFT often gives a metal weak moments that the real one lacks, so this one's may not be real."]}, "run_times": {"this_property": ["The learned potential PET-OMat, relaxations and nudged elastic bands for an interstitial's hops, then single points of the smaller cell in MACE-MPA-0 (49 atoms, at least 15 paths, minima and saddles relaxed again with 289 atoms): 2.0 h on 16 vCPUs (Intel Xeon).", "The learned potential PET-OMat, finite-difference Hessian to precondition DFT's steps, 2 runs (49 atoms): 28 s each on 4 vCPUs (AMD EPYC).", "r²SCAN single point, 3 runs (49 atoms, 48 k-points, spin-polarised): 60 s to 1.9 min each on 16 vCPUs (AMD EPYC), summing to 4.6 min.", "Together these used 33 vCPU-hours."]}}